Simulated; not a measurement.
{"formula": "ScZr3N", "space_group": "P2_1/c", "property": "relaxed structure and formation energy", "method": {"name": "r²SCAN", "program": "dft", "known_error": "On compounds other than oxides and halides in our tests, it missed measured formation enthalpies by 0.06 eV per atom and volumes by 1.6% on average. Its competing phases and elements may have used any of our builds. Put on one zero, their energies agreed within 0.13 meV per atom in nine of ten, but about one magnetic run in fifty ended in another state."}, "notes": ["A learned potential took the relaxation's first steps, and DFT finished it. No distortion of lower symmetry was looked for, except any that an order of spins or orbitals brings, so the crystal may be unstable against one.", "The hull is built from a list of measured and predicted phases of these elements, in the same method. Most of those were relaxed by a learned potential and then loosely by DFT, which in a few left the potential's cell as it was.", "In our tests the cohesive energies of 22 transition metals missed by 0.4 eV per atom on average, and a compound carries its elements' errors in proportion.", "The states at the Fermi level are averaged over about 0.1 eV.", "A label such as Zr1 counts that element's sites, in the structure's order.", "The formation energy is relative to hcp Sc (ferromagnetic in r²SCAN, unlike the real metal; the moments lower that metal by about 40 meV per Sc atom), ω-Zr (lower in r²SCAN than its usual form) and N₂ molecules.", "Our list of phases has no other structure of this formula, so none was compared."], "caution": "Some of these results are doubtful; see the notes after them.", "structure": {"cell": {"a": 8.453, "b": 5.679, "c": 8.356, "beta": 103.11}, "sites": [["Sc", "4e", 0.0644, 0.0814, 0.1874], ["Zr", "4e", 0.1925, 0.5895, 0.0586], ["Zr", "4e", 0.322, 0.0777, 0.9361], ["Zr", "4e", 0.4441, 0.5821, 0.8159], ["N", "4e", 0.438, 0.7478, 0.562]], "relaxed_in": "r²SCAN", "before_relaxation": {"source": "a calculated one from the Alexandria database", "space_group": "P2_1/c", "cell": {"a": 8.439, "b": 5.698, "c": 8.367, "beta": 103.07}, "sites": [["Sc", "4e", 0.0643, 0.0822, 0.1879], ["Zr", "4e", 0.1899, 0.589, 0.0581], ["Zr", "4e", 0.3199, 0.0784, 0.9363], ["Zr", "4e", 0.4437, 0.5828, 0.8157], ["N", "4e", 0.4381, 0.7483, 0.5624]]}}, "values": {"formation_energy_eV_per_atom": -0.78, "energy_above_hull_meV_per_atom": 97, "cohesive_energy_eV_per_atom": 5.96, "band_gap_eV": 0.0, "states_at_fermi_level_per_eV_per_atom": 0.88, "unenhanced_sommerfeld_coefficient_mJ_per_K2_per_mol_of_atoms": 2.07, "density_g_per_cm3": 5.66, "volume_Å3_per_atom": 19.53, "magnetic_order": "ferromagnetic", "kind_of_order_is_decided_in_this_method": false, "net_moment_μB_per_formula_unit": 0.74, "dimensions_of_bonding": 3, "is_polar": false, "nearest_neighbours_Å": {"Zr–N": 2.24, "Sc–Zr": 3.2}, "neighbours": {"Sc": "9 Zr at 3.20 to 3.36 Å and 3 Sc (1 at 3.21 and 2 at 3.30 Å) [anticuboctahedron]", "Zr1": "1 N at 2.27 Å, 7 Zr at 3.17 to 3.35 Å and 5 Sc at 3.20 to 3.36 Å", "Zr2": "2 N at 2.24 Å (93° apart), 9 Zr at 3.08 to 3.35 Å and 3 Sc (1 at 3.28, 1 at 3.32 and 1 at 3.35 Å)", "Zr3": "3 N (2 at 2.28 and 1 at 2.31 Å), 11 Zr at 3.15 to 3.28 Å and 1 Sc at 3.28 Å", "N": "6 Zr at 2.24 to 2.31 Å [NZr₆ octahedron, angles 87 to 93°]"}, "lowest_mixture_of_other_formulas": [{"formula": "Sc5ZrN6", "space_group": "C2/m", "share_of_atoms": 0.4, "formation_energy_eV_per_atom": -2.178, "structure_is_from": "Alexandria"}, {"formula": "ScZr8", "space_group": "P6/mmm", "share_of_atoms": 0.3, "formation_energy_eV_per_atom": -0.02, "structure_is_by_analogy": true}, {"formula": "Zr", "share_of_atoms": 0.3}], "energy_above_that_mixture_meV_per_atom": 97}, "notes_on_the_results": {"notes": ["Through its 1 N, Zr1 shares corners with 5 Zr (Zr–N–Zr 88 to 179°). Through its 2 N, Zr2 shares an edge with 1 Zr, and corners with 8 Zr (Zr–N–Zr 89 to 179°). Through its 3 N, Zr3 shares an edge with 1 Zr, and corners with 13 Zr (Zr–N–Zr 88 to 179°). That count leaves out Sc.", "The magnetic order is undecided, since a rougher run with opposed spins, which are slight within the atomic spheres, ended near or below parallel spins and wasn't followed up. DFT often gives a metal weak moments that the real one lacks, so this one's may not be real."]}, "run_times": {"relaxation_and_ground_state": ["The learned potential PET-MAD, first guess at the structure, which DFT may not use (20 atoms): 11 s on 4 vCPUs (Intel Xeon).", "r²SCAN single point (20 atoms, 24 k-points, spin-polarised): 31 s on 4 vCPUs (AMD EPYC).", "r²SCAN single point, 16 runs: from 9 s (20 atoms, 90 k-points, light settings) to 2.8 min (40 atoms, 45 k-points, spin-polarised, light settings) on 16 vCPUs, summing to 16 min.", "r²SCAN relaxation, 2 runs (20 atoms, 120 k-points, 5 steps): 26 s and 65 s (spin-polarised) on 16 vCPUs (AMD EPYC).", "r²SCAN single point with band energies (20 atoms, 240 k-points, bands at 191 k-points, spin-polarised): 88 s on 16 vCPUs (AMD EPYC).", "Together these used 5.2 vCPU-hours."]}}